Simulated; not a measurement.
{"formula": "BaLa4Ti4O15", "space_group": "P3c1", "property": "electric field gradients and quadrupole couplings", "method": {"name": "r²SCAN", "program": "dft", "known_error": "In our tests on 74 crystals, 83 quadrupole couplings of various elements lay typically 10% from the measured ones, and within 25% four times in five, though small ones can be far off."}, "notes": ["The gradients are for atoms at rest. Vzz is the tensor's principal value of largest size. A coupling is the size of eQVzz/h, for the isotope's tabulated quadrupole moment Q (Stone, IAEA, INDC(NDS)-0833, 2021). A site's number counts its element's sites in the structure's order.", "The remaining notes are on the crystal's structure and ground state.", "In a wide-gap oxide of Ti, V, Nb, Ta, Mo or W, the gap in r²SCAN is typically 0 to 15% below the measured edge of absorption, by our tests."], "caution": "Some of these results are doubtful; see the notes after them.", "structure": {"cell": {"a": 5.579, "c": 22.579}, "sites": [["Ba", "2a", 0, 0, 0.0006], ["La", "2a", 0, 0, 0.1833], ["La", "2b", "1/3", "2/3", 0.0716], ["La", "2b", "1/3", "2/3", 0.3979], ["La", "2c", "2/3", "1/3", 0.291], ["Ti", "2a", 0, 0, 0.3419], ["Ti", "2b", "1/3", "2/3", 0.2384], ["Ti", "2c", "2/3", "1/3", 0.1341], ["Ti", "2c", "2/3", "1/3", 0.4482], ["O", "6d", 0.0055, 0.4792, 0.4839], ["O", "6d", 0.11, 0.334, 0.2903], ["O", "6d", 0.3344, 0.0894, 0.0994], ["O", "6d", 0.336, 0.1177, 0.8852], ["O", "6d", 0.4406, 0.0026, 0.6957]], "relaxed_in": "r²SCAN", "starting_structure": "a calculated one from the Materials Project"}, "values": {"sites": {"Ba": {"Vzz_1e21_V_per_m2": 6.87, "asymmetry": 0.0, "isotope": "137Ba", "quadrupole_coupling_size_MHz": 39.2, "highest_NQR_line_MHz": 19.6}, "La1": {"Vzz_1e21_V_per_m2": 3.9, "asymmetry": 0.0, "Vzz_axis": "along c", "isotope": "139La", "quadrupole_coupling_size_MHz": 19.4, "highest_NQR_line_MHz": 4.17}, "La2": {"Vzz_1e21_V_per_m2": 5.6, "asymmetry": 0.0, "Vzz_axis": "along c", "isotope": "139La", "quadrupole_coupling_size_MHz": 27.9, "highest_NQR_line_MHz": 5.97}, "La3": {"Vzz_1e21_V_per_m2": -0.79, "asymmetry": 0.0, "Vzz_axis": "along c", "isotope": "139La", "quadrupole_coupling_size_MHz": 3.95, "highest_NQR_line_MHz": 0.846}, "La4": {"Vzz_1e21_V_per_m2": 1.92, "asymmetry": 0.0, "Vzz_axis": "along c", "isotope": "139La", "quadrupole_coupling_size_MHz": 9.54, "highest_NQR_line_MHz": 2.04}, "Ti1": {"Vzz_1e21_V_per_m2": 2.29, "asymmetry": 0.0, "isotope": "49Ti", "quadrupole_coupling_size_MHz": 13.7, "highest_NQR_line_MHz": 2.93}, "Ti2": {"Vzz_1e21_V_per_m2": 2.41, "asymmetry": 0.0, "isotope": "49Ti", "quadrupole_coupling_size_MHz": 14.4, "highest_NQR_line_MHz": 3.08}, "Ti3": {"Vzz_1e21_V_per_m2": 4.69, "asymmetry": 0.0, "isotope": "49Ti", "quadrupole_coupling_size_MHz": 28.0, "highest_NQR_line_MHz": 6.0}, "Ti4": {"Vzz_1e21_V_per_m2": 3.92, "asymmetry": 0.0, "isotope": "49Ti", "quadrupole_coupling_size_MHz": 23.4, "highest_NQR_line_MHz": 5.01}, "O1": {"Vzz_1e21_V_per_m2": 1.28, "asymmetry": 0.45, "isotope": "17O", "quadrupole_coupling_size_MHz": 0.795, "highest_NQR_line_MHz": 0.23}, "O2": {"Vzz_1e21_V_per_m2": 1.71, "asymmetry": 0.45, "isotope": "17O", "quadrupole_coupling_size_MHz": 1.06, "highest_NQR_line_MHz": 0.306}, "O3": {"Vzz_1e21_V_per_m2": 1.01, "asymmetry": 0.51, "isotope": "17O", "quadrupole_coupling_size_MHz": 0.624, "highest_NQR_line_MHz": 0.179}, "O4": {"Vzz_1e21_V_per_m2": 1.13, "asymmetry": 0.4, "isotope": "17O", "quadrupole_coupling_size_MHz": 0.701, "highest_NQR_line_MHz": 0.204}, "O5": {"Vzz_1e21_V_per_m2": -1.38, "asymmetry": 0.86, "isotope": "17O", "quadrupole_coupling_size_MHz": 0.857, "highest_NQR_line_MHz": 0.232}}}, "ground_state": {"method": "r²SCAN", "program": "dft", "energy_above_hull_meV_per_atom": 11, "magnetic_order": "none"}, "notes_on_the_results": {"notes": ["Where the asymmetry is near 1, Vzz's sign and axis say little."]}, "run_times": {"this_property": ["r²SCAN single point with electric field gradients (48 atoms, 98 k-points): 39 s on 16 vCPUs (AMD EPYC)."]}}